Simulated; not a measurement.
{"formula": "CsBi3Se5", "space_group": "Pnma", "property": "relaxed structure and ground state", "method": {"name": "PBE0", "program": "dft", "in_general": "The crystal is relaxed with density functional theory in a plane-wave PAW code, using PBE0, a hybrid functional with a quarter of exact exchange, with spin. DFT starts from a learned potential's guess (PET-MAD or PET-OMat) where that lies near the starting structure, and from the starting structure too where the guess goes far. A few collinear magnetic orders are tried wherever a moment survives, and the relaxation keeps the starting symmetry unless such an order lowers it. All this is at 0 K, for perfectly ordered crystals, without zero-point energy, spin–orbit coupling, a Hubbard U or long-range dispersion forces. Here r²SCAN relaxes each crystal first and searches its magnetic orders. PBE0 then relaxes it again on a coarser k-mesh, and its energy is corrected to the usual mesh by the change that r²SCAN shows between the two. In HSE06, where we tested it, that leaves an error of about 2 meV per atom in an insulator, and up to 20 in a metal. Where both functionals give a crystal no moments and a gap of over 0.15 eV, and r²SCAN shows that the coarser mesh displaces its structure, that is corrected in the same way.", "caveats": ["Here k is in the reciprocal axes of the conventional cell. PBE0 is meant for wide gaps. In our tests, those that it put under 5 eV were 0.5 eV too wide on average, though ZnO's and AgCl's were a little too narrow.", "Spin–orbit coupling, which is left out, may narrow this gap. In our tests on 266 insulators with bismuth, pooled over methods from PBE and r²SCAN to hybrids and G₀W₀, it took 0.45 eV off the gap in the median, and up to 1.7."]}, "structure": {"cell": {"a": 23.064, "b": 4.178, "c": 12.481}, "sites": [["Cs", "4c", 0.2131, 0.25, 0.0079], ["Bi", "4c", 0.0232, 0.25, 0.1355], ["Bi", "4c", 0.121, 0.25, 0.6919], ["Bi", "4c", 0.4273, 0.25, 0.9052], ["Se", "4c", 0.0614, 0.25, 0.916], ["Se", "4c", 0.1523, 0.25, 0.4729], ["Se", "4c", 0.3054, 0.25, 0.2467], ["Se", "4c", 0.3913, 0.25, 0.6948], ["Se", "4c", 0.4818, 0.25, 0.1395]], "relaxed_in": "PBE0", "starting_structure": "a measured one from the Crystallography Open Database", "before_relaxation": {"space_group": "Pnma", "cell": {"a": 22.74, "b": 4.171, "c": 12.472}, "sites": [["Cs", "4c", 0.212, 0.25, 0.0115], ["Bi", "4c", 0.0238, 0.25, 0.1366], ["Bi", "4c", 0.1237, 0.25, 0.6937], ["Bi", "4c", 0.4255, 0.25, 0.9062], ["Se", "4c", 0.0633, 0.25, 0.9154], ["Se", "4c", 0.1561, 0.25, 0.4714], ["Se", "4c", 0.3011, 0.25, 0.2526], ["Se", "4c", 0.388, 0.25, 0.6942], ["Se", "4c", 0.4808, 0.25, 0.139]]}}, "values": {"volume_Å3_per_atom": 33.41, "density_g_per_cm3": 6.38, "formation_energy_eV_per_atom": -0.625, "band_gap_eV": 2.04, "least_direct_gap_eV": 2.19, "magnetic_order": "none"}, "measured": ["Measured at an unlisted temperature: a = 22.740 Å, b = 4.171 Å and c = 12.472 Å (Kim et al., Chemical Communications, 2006; COD 7100873). The relaxed volume is 1.7% larger. In the measured cell, the relaxed fractional coordinates put every atom within 0.13 Å of its measured place."], "notes_on_the_results": {"notes": ["Relaxed CsBi₃Se₅: space group Pnma, 36 atoms in the primitive cell, 33.41 Å³ per atom, 6.38 g/cm³", "Neighbours: Cs has 8 Se at 3.66 to 3.95 Å. Bi1 and Bi3 have 6 Se at 2.75 to 3.18 Å [BiSe₆ octahedron, uneven bonds, angles 84 to 95°]. Bi2 has 6 Se at 2.78 to 3.23 Å. Se1 has 4 Bi (1 at 2.88, 2 at 2.93 and 1 at 3.12 Å) and 1 Cs at 3.68 Å. Se2 and Se4 have 3 Bi at 2.75 to 2.97 Å and 2 Cs at 3.77 to 3.95 Å. Se3 has 2 Bi at 2.78 Å (98° apart) and 3 Cs (1 at 3.66 and 2 at 3.90 Å). Se5 has 6 Bi at 2.97 to 3.23 Å.", "Formation energy: −0.625 eV per atom, from bcc Cs (space group Im-3m), rhombohedral Bi (space group R-3m) and trigonal Se (space group P3_121).", "Magnetism: no moments.", "r²SCAN had relaxed the crystal to 33.35 Å³ per atom.", "Band gap (PBE0): 2.04 eV, indirect, from a point near k = (0, 0.17, 0.22) to the zone-boundary point k = (0, 0, 0.5). At their nearest, the two edges' k-points lie 0.29 Å⁻¹ apart. The least direct gap is 2.19 eV, at a point near k = (0, 0, 0.44). Spin–orbit coupling, which is left out, may narrow this gap. In our tests on 266 insulators with bismuth, pooled over methods from PBE and r²SCAN to hybrids and G₀W₀, it took 0.45 eV off the gap in the median, and up to 1.7. On this structure r²SCAN's gap is 1.27 eV, and its least direct gap is 1.40 eV. Here k is in the reciprocal axes of the conventional cell. PBE0 is meant for wide gaps. In our tests, those that it put under 5 eV were 0.5 eV too wide on average, though ZnO's and AgCl's were a little too narrow."]}, "run_times": {"this_calculation": ["The learned potential PET-MAD, first guess at the structure, which DFT may not use (36 atoms): 13 s on 4 vCPUs (AMD EPYC).", "r²SCAN single point, 3 runs (36 atoms): from 20 s (10 k-points, spin-polarised) to 43 s (64 k-points) on 16 vCPUs, summing to 99 s.", "r²SCAN single point (36 atoms, 10 k-points): 41 s on 4 vCPUs (AMD EPYC).", "r²SCAN relaxation (36 atoms, 10 k-points, 8 steps): 57 s on 16 vCPUs (AMD EPYC).", "PBE0 relaxation (36 atoms, 10 k-points, 7 steps): 3.7 min on 32 vCPUs (AMD EPYC).", "r²SCAN single point with band energies, 5 runs (36 atoms, 10 k-points): from 13 s (bands at 8 k-points) to 71 s (bands at 49 k-points) on 16 vCPUs, summing to 3.4 min.", "PBE0 single point with band energies (36 atoms, 6 k-points, bands at 4 k-points): 1.9 min on 32 vCPUs (AMD EPYC).", "Together these used 4.7 vCPU-hours."]}}